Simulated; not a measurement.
{"formula": "Li2Pt(OH)6", "space_group": "P-3", "property": "phonon spectrum", "method": {"name": "harmonic phonons by finite displacements in r²SCAN+rVV10", "program": "The DFT code for the forces and phonopy 4.13 for the interpolation, with our own scripts for the force constants and sums", "known_error": "In our tests of r²SCAN on insulators without moments, the highest optical frequency at Γ, without any longitudinal shift, was typically 1.3% from the measured one (91 crystals) and the entropy at 298 K 1.2% (62), with nine in ten within about 6 and 4%, but one soft polar mode was 30% too low."}, "notes": ["The force constants are from frozen waves at 4 distinct wavevectors, on a superlattice that is at least 8 Å across.", "The LO–TO splitting is from Born charges and ε∞ found by perturbation theory with r²SCAN.", "The optical frequencies at Γ are without the shift of the longitudinal modes.", "The sums over the modes are given whether or not the crystal survives to each temperature, and leave out anharmonicity and thermal expansion.", "An instability between the calculated wavevectors could be missed, as could a weak one to a uniform strain.", "The Debye temperature is that of a Debye spectrum with the same mean frequency, and can lie far from the usual one, which rests on the sound waves.", "The dispersion's lines are in the reciprocal axes of the conventional cell, and run from Γ up to the wave that doubles the primitive cell. A point with * is interpolated, which is least sure for the lowest branches, and can make a real mode imaginary. At ζ = 0 the longitudinal modes have their shift for that direction. On a superlattice under 10 Å across, a low mode with * can be off by half or more, as one was in our test of HfVGe.", "The values leave out spin–orbit coupling.", "The remaining notes are on the crystal's structure and ground state.", "In our tests on compounds of Rh, Ir, Pd, Pt or Au with oxygen or a halogen, the gap in r²SCAN+rVV10 was typically 30 to 50% narrower than HSE06's, which may itself be too wide."], "caution": "Some of these results are doubtful; see the notes after them.", "values": {"has_imaginary_modes": false, "highest_frequency_cm-1": 3632, "optical_frequencies_at_gamma_cm-1": [188, 188, 194, 247, 261, 261, 266, 289, 289, 289, 309, 309, 351, 357, 357, 392, 392, 409, 525, 525, 536, 554, 554, 567, 687, 687, 711, 711, 749, 828, 1100, 1100, 1125, 1125, 1158, 1187, 3481, 3499, 3499, 3548, 3548, 3550], "highest_longitudinal_frequency_at_gamma_cm-1": 3632, "frequencies_at_zone_boundary_cm-1": {"A": [60, 60, 98, 165, 165, 249, 249, 256, 282, 292, 292, 293, 309, 309, 320, 340, 343, 370, 370, 376, 376, 534, 534, 547, 547, 564, 603, 694, 694, 717, 717, 769, 868, 1072, 1072, 1139, 1142, 1142, 1207, 3481, 3505, 3505, 3535, 3535, 3632], "M": [72, 78, 109, 136, 160, 182, 250, 253, 268, 271, 273, 298, 305, 314, 334, 338, 365, 368, 383, 397, 439, 527, 543, 555, 557, 561, 565, 672, 677, 725, 740, 799, 823, 1092, 1107, 1121, 1142, 1147, 1184, 3481, 3501, 3505, 3546, 3547, 3549], "L": [93, 98, 115, 153, 171, 190, 247, 249, 256, 257, 274, 279, 297, 303, 326, 341, 348, 378, 384, 414, 422, 525, 541, 550, 552, 560, 565, 670, 687, 736, 738, 797, 820, 1078, 1121, 1121, 1133, 1162, 1170, 3479, 3508, 3511, 3535, 3540, 3595]}, "dispersion_cm-1": {"(ζ, 0, 0)": {"ζ = 0": [0, 0, 0, 188, 188, 194, 247, 261, 266, 285, 289, 289, 308, 309, 309, 351, 357, 392, 392, 401, 409, 525, 536, 554, 554, 561, 567, 687, 687, 711, 749, 772, 828, 1100, 1115, 1125, 1125, 1158, 1187, 3481, 3499, 3505, 3548, 3548, 3550], "ζ = 1/4*": [44, 48, 80, 168, 181, 187, 239, 260, 261, 274, 279, 291, 308, 322, 327, 349, 354, 371, 388, 400, 427, 528, 540, 552, 554, 561, 567, 679, 684, 715, 749, 782, 829, 1099, 1110, 1115, 1129, 1173, 1175, 3481, 3499, 3505, 3547, 3548, 3549], "ζ = 1/2": [72, 78, 109, 136, 160, 182, 250, 253, 268, 271, 273, 298, 305, 314, 334, 338, 365, 368, 383, 397, 439, 527, 543, 555, 557, 561, 565, 672, 677, 725, 740, 799, 823, 1092, 1107, 1121, 1142, 1147, 1184, 3481, 3501, 3505, 3546, 3547, 3549]}, "(ζ, ζ, 0)": {"ζ = 0": [0, 0, 0, 188, 188, 194, 247, 261, 266, 285, 289, 289, 308, 309, 309, 351, 357, 392, 392, 401, 409, 525, 536, 554, 554, 561, 567, 687, 687, 711, 749, 772, 828, 1100, 1115, 1125, 1125, 1158, 1187, 3481, 3499, 3505, 3548, 3548, 3550], "ζ = 1/3*": [76, 95, 95, 131, 177, 177, 246, 252, 252, 276, 280, 280, 307, 325, 325, 360, 360, 361, 398, 398, 421, 535, 548, 548, 561, 561, 561, 661, 716, 716, 717, 812, 812, 1102, 1102, 1131, 1131, 1139, 1186, 3481, 3504, 3504, 3547, 3547, 3547], "ζ = 1/2": [72, 78, 109, 136, 160, 182, 250, 253, 268, 271, 273, 298, 305, 314, 334, 338, 365, 368, 383, 397, 439, 527, 543, 555, 557, 561, 565, 672, 677, 725, 740, 799, 823, 1092, 1107, 1121, 1142, 1147, 1184, 3481, 3501, 3505, 3546, 3547, 3549]}, "(0, 0, ζ)": {"ζ = 0": [0, 0, 0, 188, 188, 194, 256, 261, 261, 289, 289, 289, 309, 309, 321, 351, 357, 357, 392, 392, 414, 525, 525, 554, 554, 567, 608, 687, 687, 711, 711, 749, 873, 1100, 1100, 1125, 1125, 1170, 1187, 3481, 3499, 3499, 3548, 3548, 3632], "ζ = 1/4*": [41, 41, 70, 175, 175, 224, 261, 261, 266, 282, 282, 287, 317, 317, 321, 340, 355, 355, 390, 390, 393, 528, 528, 552, 552, 565, 605, 685, 685, 719, 719, 758, 870, 1083, 1083, 1136, 1136, 1152, 1200, 3481, 3501, 3501, 3542, 3542, 3632], "ζ = 1/2": [60, 60, 98, 165, 165, 249, 249, 256, 282, 292, 292, 293, 309, 309, 320, 340, 343, 370, 370, 376, 376, 534, 534, 547, 547, 564, 603, 694, 694, 717, 717, 769, 868, 1072, 1072, 1139, 1142, 1142, 1207, 3481, 3505, 3505, 3535, 3535, 3632]}}, "density_of_states": {"bin_width_cm-1": 200, "percent_of_modes": [13, 30, 17, 11, 2, 13, 0, 0, 0, 0, 0, 0, 0, 0, 0, 0, 0, 13, 0]}, "mean_frequency_cm-1": 917, "mean_frequency_by_element_cm-1": {"Li": 338, "Pt": 184, "O": 441, "H": 1709}, "debye_temperature_of_the_mean_frequency_K": 1760, "widest_gap_cm-1": 2271, "branch_groups": [{"branches": 3, "range_cm-1": [0, 115], "kinetic_energy_percent": {"Pt": 71, "O": 26}}, {"branches": 18, "range_cm-1": [130, 444], "kinetic_energy_percent": {"O": 61, "Li": 32}}, {"branches": 6, "range_cm-1": [512, 608], "kinetic_energy_percent": {"O": 85}}, {"branches": 6, "range_cm-1": [660, 873], "kinetic_energy_percent": {"H": 90}}, {"branches": 6, "range_cm-1": [1072, 1207], "kinetic_energy_percent": {"H": 94}}, {"branches": 1, "range_cm-1": [3478, 3481], "kinetic_energy_percent": {"H": 94}}, {"branches": 2, "range_cm-1": [3499, 3511], "kinetic_energy_percent": {"H": 94}}, {"branches": 3, "range_cm-1": [3535, 3632], "kinetic_energy_percent": {"H": 94}}], "zero_point_energy_meV_per_atom": 170.6, "vibrational_free_energy_meV_per_atom": {"50 K": 170, "100 K": 170, "200 K": 164, "298 K": 154, "600 K": 97, "1000 K": -24}, "vibrational_entropy_J_per_K_mol_atoms": {"50 K": 0.7, "100 K": 2.6, "200 K": 7.6, "298 K": 12.3, "600 K": 23.7, "1000 K": 33.8}, "isochoric_heat_capacity_J_per_K_mol_atoms": {"50 K": 1.5, "100 K": 4.5, "200 K": 10.1, "298 K": 13.6, "600 K": 18.6, "1000 K": 20.9}, "isochoric_specific_heat_at_298_K_J_per_g_K": 0.657, "mean_on_site_force_constant_N_per_m": {"Li": 51, "Pt": 777, "O": 401, "H": 266}, "rms_displacement_along_one_axis_at_298_K_Å": {"Li": 0.123, "Pt": 0.074, "O": 0.101, "H": 0.153}, "rms_displacement_along_one_axis_at_0_K_Å": {"Li": 0.089, "Pt": 0.03, "O": 0.061, "H": 0.13}, "rms_displacement_by_axis_at_298_K_Å": {"Li": {"c": 0.131, "perpendicular to c": 0.118}, "Pt": {"c": 0.079, "perpendicular to c": 0.072}, "O": {"c": 0.101, "perpendicular to c": 0.1}, "H": {"c": 0.142, "perpendicular to c": 0.159}}}, "structure": {"cell": {"a": 5.315, "c": 4.45}, "sites": [["Li", "2d", "1/3", "2/3", 0.0447], ["Pt", "1a", 0, 0, 0], ["O", "6g", -0.0073, 0.3168, 0.2423], ["H", "6g", 0.138, 0.7743, 0.5879]], "relaxed_in": "r²SCAN+rVV10", "starting_structure": "a calculated one from the Materials Project"}, "ground_state": {"method": "r²SCAN+rVV10", "program": "dft", "energy_above_hull_meV_per_atom": 0, "magnetic_order": "none"}, "notes_on_the_results": {"notes": ["The zone's boundary is listed only where a wave doubles the cell. The softest mode there has 66% of its kinetic energy on Pt and 30% on O, and moves the atoms mostly perpendicular to c.", "The displacements are rough, since they rest on long waves that slide layers, chains or molecules past one another."]}, "run_times": {"this_property": ["r²SCAN+rVV10 single point (15 atoms, 192 k-points): 8 s on 4 vCPUs (AMD EPYC).", "r²SCAN+rVV10 single point, 72 runs: from 5 s (15 atoms, 192 k-points) to 16 s (30 atoms, 96 k-points) on 16 vCPUs, summing to 11 min.", "r²SCAN DFPT permittivity and Born charges with their ground state (15 atoms, 96 k-points, further k-points of its own for the field's response): 12 s on 16 vCPUs (AMD EPYC).", "phonopy, phonon spectrum and thermal properties from given force constants (15 atoms): 9 s on 4 vCPUs (AMD EPYC).", "phonopy, phonon density of states from given force constants (15 atoms): 5 s on 4 vCPUs (AMD EPYC).", "phonopy, phonon dispersion from given force constants (15 atoms): 1 s on 4 vCPUs (Intel Xeon).", "Together these used 3.1 vCPU-hours."]}}